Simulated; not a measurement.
{"formula": "Cs2SrV2O7", "space_group": "C2/c", "property": "electric field gradients and quadrupole couplings", "method": {"name": "r²SCAN", "program": "dft", "known_error": "In our tests on 74 crystals, 83 quadrupole couplings of various elements lay typically 10% from the measured ones, and within 25% four times in five, though small ones can be far off."}, "notes": ["The gradients are for atoms at rest. Vzz is the tensor's principal value of largest size. A coupling is the size of eQVzz/h, for the isotope's tabulated quadrupole moment Q (Stone, IAEA, INDC(NDS)-0833, 2021). A site's number counts its element's sites in the structure's order.", "The remaining notes are on the crystal's structure and ground state.", "In a chromate or an alkali metal's vanadate, the gap in r²SCAN can be too wide, as four were by 15 to 23% in our tests."], "caution": "Some of these results are doubtful; see the notes after them.", "structure": {"cell": {"a": 10.845, "b": 6.197, "c": 14.414, "beta": 107.3}, "sites": [["Cs", "8f", 0.1514, 0.2212, 0.6667], ["Sr", "4c", 0.25, 0.25, 0], ["V", "8f", 0.0276, 0.2693, 0.3691], ["O", "4e", 0, 0.1499, 0.25], ["O", "8f", 0.1029, 0.4905, 0.8743], ["O", "8f", 0.1192, 0.304, 0.1143], ["O", "8f", 0.1179, 0.0896, 0.4471]], "relaxed_in": "r²SCAN", "starting_structure": "a guess, made by putting other elements into another crystal's structure, and relaxing or resizing it with learned potentials"}, "values": {"sites": {"Cs": {"Vzz_1e21_V_per_m2": -4.66, "asymmetry": 0.59, "isotope": "133Cs", "quadrupole_coupling_size_MHz": 0.386, "highest_NQR_line_MHz": 0.08}, "Sr": {"Vzz_1e21_V_per_m2": 3.53, "asymmetry": 0.76, "isotope": "87Sr", "quadrupole_coupling_size_MHz": 26.0, "highest_NQR_line_MHz": 4.13}, "V": {"Vzz_1e21_V_per_m2": 4.7, "asymmetry": 0.23, "Vzz_axis": "towards a neighbouring O", "isotope": "51V", "quadrupole_coupling_size_MHz": 5.9, "highest_NQR_line_MHz": 1.26}, "O1": {"Vzz_1e21_V_per_m2": 3.67, "asymmetry": 0.27, "isotope": "17O", "quadrupole_coupling_size_MHz": 2.27, "highest_NQR_line_MHz": 0.672}, "O2": {"Vzz_1e21_V_per_m2": -2.6, "asymmetry": 0.72, "isotope": "17O", "quadrupole_coupling_size_MHz": 1.61, "highest_NQR_line_MHz": 0.447}, "O3": {"Vzz_1e21_V_per_m2": -2.46, "asymmetry": 0.8, "isotope": "17O", "quadrupole_coupling_size_MHz": 1.52, "highest_NQR_line_MHz": 0.416}, "O4": {"Vzz_1e21_V_per_m2": 2.1, "asymmetry": 0.94, "isotope": "17O", "quadrupole_coupling_size_MHz": 1.3, "highest_NQR_line_MHz": 0.348}}}, "ground_state": {"method": "r²SCAN", "program": "dft", "energy_above_hull_meV_per_atom": 0, "magnetic_order": "none"}, "notes_on_the_results": {"notes": ["By Löwdin's projections, V's d orbitals hold 3.30 electrons, and dxy + dx²−y² − (dxz + dyz)/2 − dz² is +0.16, with z along the axis of Vzz. These counts move charge from anions to cations, so they compare only between sites with like neighbours, and to about 0.03 electron. A positive imbalance makes Vzz more positive, but uneven p orbitals, which aren't counted, often outweigh it.", "Where the asymmetry is near 1, Vzz's sign and axis say little."]}, "run_times": {"this_property": ["r²SCAN single point with electric field gradients (24 atoms, 100 k-points): 16 s on 16 vCPUs (Intel Xeon).", "r²SCAN single point (24 atoms, 100 k-points): 14 s on 16 vCPUs (AMD EPYC).", "Together these used 8.0 vCPU-minutes."]}}